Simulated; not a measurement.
{"formula": "BaTe", "space_group": "Fm-3m", "property": "point defect", "of": {"defect": "F on Te's site"}, "method": {"name": "HSE06 supercell at one k-point, with the atoms held where r²SCAN+rVV10 left them after a search in PBEsol, and corrected for its size", "program": "VASP 6.6.1, with our DFT code for the band gap and the permittivities, and pydefect 0.10.1 for the correction", "known_error": "Twenty donors' levels were 0.13 eV from measured ones on average, but the eight deeper than 0.1 eV were 0.3 off and the worst 1.2."}, "notes": ["Charges from +1 to −1 were calculated, in a supercell of 54 atoms whose images lie 14.9 Å apart. There, at one mean-value k-point, away from Γ, VASP relaxed ten defect structures with PBEsol, and then, with r²SCAN+rVV10, the best at each charge that the defect held. A relaxation stops, often at its first step in the second functional, once it is predicted to gain under 4 meV more in the first or 8 meV in the second, and that gain is counted. One that runs out of steps may have up to 50 meV left. The size correction (after Kumagai and Oba) uses a static permittivity of 11.1.", "Only the nearest neighbours are listed, so longer bonds may be left out.", "A shallow level's depth isn't the hybrid's own, since the model takes its mass and permittivity from the study in r²SCAN.", "The remaining notes are on the crystal's structure and ground state.", "The gap in r²SCAN+rVV10 is typically 20 to 30% too narrow, by our tests.", "With spin–orbit coupling a gap in r²SCAN+rVV10 is usually too narrow, so it needn't be nearer the real one than the gap without."], "caution": "Some of these results are doubtful; see the notes after them.", "structure": {"cell": {"a": 7.016}, "sites": [["Ba", "4a", 0, 0, 0], ["Te", "4b", 0.5, 0.5, 0.5]], "relaxed_in": "r²SCAN+rVV10", "starting_structure": "a measured one from the Crystallography Open Database"}, "values": {"host_band_gap_eV": 2.3, "stable_charges": [1, 0], "transition_levels": [{"charges": "+1/0", "above_valence_band_eV": 2.26, "below_conduction_band_eV": 0.04, "kind": "shallow donor"}]}, "ground_state": {"method": "r²SCAN+rVV10", "program": "our DFT code", "energy_above_hull_meV_per_atom": 0, "magnetic_order": "none"}, "notes_on_the_results": {"notes": ["VASP then ran HSE06 on two of the defect's structures and on the perfect cell, with the atoms held. Those are the states that were stable in r²SCAN or might become so, and the hybrid hasn't tested any other charge. The valence-band top is the perfect cell's highest level, moved by r²SCAN's step from its k-point to the true top, and the gap of 2.3 eV is HSE06's by our DFT code. These values leave out spin–orbit coupling, which narrows the ground state's gap by 0.26 eV.", "As the Fermi level rises through the gap, the defect's charge goes from +1 to 0. (+1/0) is shallow: no deeper state of its electron was found, and a hydrogen-like model with a calculated band mass of 0.36 free-electron masses binds it by roughly 0.04 eV. No negative state was found to be stable in the gap.", "Counting from the valence-band top, the study from r²SCAN+rVV10's energies, in the same gap, has (+1/0) shallow, about 0.04 eV from the conduction-band bottom by a hydrogen-like model.", "At a charge of +1, it has 3 Ba at 2.73 Å, where Te had 6 Ba at 3.51 Å (of which 3 Ba are now 4.57 Å away), and lies 1.2 Å off the site.", "In HSE06 some of the charge is in a band at a charge of 0, so that state is left out.", "At a charge of −1 the extra electrons spread widely from each of the search's usual starting structures that settled in PBEsol, whose conduction band lies too low. So three distorted starting structures were relaxed again at a k-point where that band lies 0.22 eV higher. None gave a settled structure with those electrons localised in the gap. A DX centre isn't ruled out.", "These further numbers aren't settled. A state at a charge of 0 isn't counted, since some of the charge is in a band. If it is counted, then by HSE06's own states, at +1 and 0, (+1/0) lies 0.11 eV inside the conduction band. The energy of so spread an electron depends on the cell. At its one k-point, the perfect crystal's lowest empty level lies 0.29 eV above the conduction-band bottom, and the electron gains up to 0.06 eV by exchange with itself."]}, "run_times": {"this_property": ["Our DFT code, r²SCAN single point, 2 runs (2 atoms): 5 s (5×5×5 k-mesh) and 5 s (432 k-points) on 4 vCPUs (AMD EPYC).", "Our DFT code, r²SCAN single point with band energies, 4 runs (2 atoms): from 3 s (5×5×5 k-mesh, bands at 12 k-points) to 5 s (6×6×6 k-mesh, bands at 4 k-points) on 4 vCPUs, summing to 16 s.", "Our DFT code, HSE06 single point with band energies (2 atoms, 5×5×5 k-mesh, bands at 1 k-point): 9 s on 16 vCPUs (AMD EPYC).", "Our DFT code, r²SCAN DFPT Γ-point phonons, permittivity and Born charges with their ground state (2 atoms, 6×6×6 k-mesh, further k-points of its own for the field's response): 11 s on 4 vCPUs (Intel Xeon 6975P-C).", "pydefect, finite-size charge corrections, 9 runs: 2 to 6 s each on 4 vCPUs, summing to 29 s.", "Its runs, timed or not, include those on the perfect crystal, and the semilocal search for the defect's structures."]}}